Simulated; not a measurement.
{"material": "amorphous SiO₂/largely crystalline HfO₂ with an oxide layer of Dy, at 3.6×10¹⁴ cations/cm²", "family": "thinner and thicker dipole layers between amorphous silica and largely crystalline hafnia", "design": {"dopant": "Dy", "codopant": null, "share": 50, "cations": 4}, "added_cations_1e14_per_cm2": {"Dy": 3.63}, "method": "Learned potentials made this structure. NEP89 quenched the two films, and PET-MAD relaxed them, and then, with every mass set to 25 u, melted the middle of the stack at 5000 K, held it at 3200 K for 4.5 ps, cooled it to 1400 K in 9 ps and then to 100 K, and relaxed it. r²SCAN in our DFT code at 500 eV (PAW, Γ point, dipole correction) then relaxed it for up to 12 steps, towards 0.12 eV/Å. Atoms tagged 0 stayed where the potentials put them, and those tagged 2 moved as one body. The undoped stacks' and crystalline oxides' values were calculated beforehand in our DFT code, with the same PAW files. A threshold shift is the vacuum step of a blank, which is the same stack with a layer of HfO₂, less this stack's. The learned potential is poor for open 4f shells, so it melted Y in place of Dy, and only the DFT relaxation tells the two apart. There Dy is trivalent, with its 4f electrons held in the core, so their levels are left out of the gap. The blank's layer has as many cations as this one. What HSE06 adds to the blank is taken from a blank with eight. No cell was tested for whether bonds still join the silica to the hafnia.", "check_against_measurements": "At this dose the method failed its check. With La, Al and Y, mean shifts from the blank were 0.165 V off, where predicting no shift gives 0.166, though the three came out in the measured order. From the stack with no layer, which wasn't the check's zero, they were 0.05 V off. The measured values were interpolated or scaled from other doses, and the other elements and quantities are unchecked at this one. Measured with Dy alone, in other stacks: about −0.25 V from a 1 nm cap, of which an unknown share reached the interface (Van Elshocht et al., Journal of Vacuum Science and Technology B 27, 209, 2009).", "limits": "There is no silicon channel, gate metal or fixed charge, and the layer was put at the interface by hand. The potentials have no explicit long-range electrostatics. PET-MAD's energies favour large dipoles more than r²SCAN's do, so it probably exaggerates differences between layers. The slab's free faces can set its gap. The melt's height is fixed by an assumed volume for each oxide, which the added thickness mostly repeats.", "note": "This is one small glass. Its step scatters from glass to glass by 0.6 to 1.2 V, depending on the layer, so only the mean of many is a prediction. A state's shares are as our DFT code divides it among the atoms, and another division would give other shares.", "caution": "Some of these results are doubtful; see the notes after them.", "zero_of_the_shifts": "The blank only adds HfO₂ to HfO₂, which should shift nothing, yet its vacuum step lies 0.21 ± 0.05 V from that of the stack with no layer, for an unknown cause. So the zero of these shifts is unsure by about that much, and those from the blank were mostly more negative than the measured ones. This layer's mean shift is negative from the blank and positive from the stack with no layer, so the calculation doesn't show which way it moves a threshold.", "threshold_shift_of_all_cells_V": {"mean": -0.096, "standard_error": 0.072, "cells": 127, "mean_from_the_stack_with_no_layer": 0.116}, "r2SCAN": {"vacuum_step_hafnia_less_silica_eV": -1.007, "slab_gap_eV": 3.779, "highest_filled_state_shares": {"Si": 0.0, "O": 0.95, "Hf": 0.05, "Dy": 0.0}, "lowest_empty_state_shares": {"Si": 0.0, "O": 0.5, "Hf": 0.5, "Dy": 0.0}, "threshold_shift_V": -1.162, "largest_force_left_eV_per_angstrom": 1.074, "dopants": {"Dy": {"effective_coordination_number": 5.56, "oxygen_bond_angstrom": 2.295, "share_of_its_oxygens_on_Si": 0.28, "share_of_its_oxygens_on_Hf": 0.72}}, "Si_O_Si_bridges": 43, "oxygens_on_one_Si": 10, "O_O_bonds": 0}, "structure_from_the_learned_potentials": {"cell_angstrom": [10.5, 10.5, 28.0], "elements": "Si Si O O Si O Si O Si Si O O O O O O Si O O Si O O Si O O O O O Si O O O O Si O O Si Si O O Si O Si Si O O Si Si O O O O O O Si O O O O O O O Si O O Si O Si Si O O Si O O O O O O Hf O Hf O O O Hf O O O O O O O Hf O O Hf O O O Hf O Hf Hf Hf Hf O Hf O Hf Hf O Hf O O O O O Hf O O Hf Hf O O Hf Hf O O O O O O O O O Hf Hf O O O Hf O Hf Hf Dy O O Dy Dy O O Dy O O", "tags": "0101000011100001110111100100111111100110000111000101011000111001111011102221111221112111112212221111212212212112212121122121211112111222112111121111111111", "positions_angstrom": [[4.026, 0.804, 6.1], [7.735, 3.698, 11.891], [7.85, 9.579, 5.254], [7.235, 6.81, 10.312], [6.425, 9.243, 6.012], [7.815, 1.216, 8.468], [9.622, 6.257, 5.929], [5.628, 2.714, 8.747], [4.417, 8.043, 10.594], [1.159, 1.355, 11.07], [1.154, 5.281, 12.087], [0.784, 2.546, 5.409], [5.471, 4.987, 5.46], [0.204, 5.222, 5.229], [9.85, 6.064, 7.548], [5.108, 7.704, 9.149], [6.835, 1.968, 9.548], [1.996, 9.447, 8.923], [6.724, 6.075, 7.521], [6.215, 6.486, 9.022], [10.422, 4.567, 9.742], [3.475, 3.766, 10.146], [0.119, 4.316, 11.327], [9.876, 7.841, 5.582], [8.093, 5.905, 5.42], [4.749, 9.48, 11.175], [2.8, 4.302, 5.348], [1.184, 4.244, 7.422], [6.577, 6.43, 11.78], [6.243, 0.928, 10.626], [1.454, 6.568, 8.836], [2.129, 1.479, 9.744], [7.065, 7.06, 13.186], [4.602, 3.939, 9.046], [5.488, 5.176, 9.598], [3.598, 0.368, 7.633], [8.024, 10.09, 8.377], [1.579, 8.027, 9.589], [4.977, 6.891, 11.653], [4.524, 2.376, 5.944], [1.084, 0.961, 5.712], [5.212, 10.276, 5.628], [9.383, 9.387, 5.824], [6.759, 6.098, 14.552], [9.161, 4.458, 12.002], [1.842, 0.669, 12.377], [1.238, 4.073, 5.81], [2.177, 0.593, 8.422], [4.113, 4.438, 7.601], [2.967, 1.476, 14.814], [6.049, 7.687, 5.613], [2.836, 7.669, 10.632], [2.629, 0.649, 5.231], [6.972, 6.906, 15.975], [5.509, 0.24, 11.878], [6.734, 9.429, 7.614], [9.28, 9.691, 7.429], [1.032, 0.646, 7.3], [7.71, 3.001, 10.433], [0.653, 2.802, 11.504], [0.183, 8.263, 10.369], [10.432, 10.447, 5.131], [4.257, 4.004, 6.043], [8.564, 9.124, 15.187], [7.518, 2.757, 13.187], [9.743, 9.501, 10.865], [8.4, 9.532, 9.888], [0.467, 5.274, 8.442], [3.127, 0.7, 13.393], [6.56, 4.818, 11.943], [10.433, 0.446, 10.562], [6.55, 6.152, 5.927], [5.471, 9.799, 22.058], [7.936, 8.379, 20.715], [2.921, 9.922, 22.171], [1.342, 9.619, 15.856], [4.603, 3.365, 17.896], [0.242, 1.314, 20.17], [5.196, 1.48, 18.114], [10.444, 9.95, 22.214], [9.772, 1.376, 21.861], [0.202, 5.313, 16.296], [0.239, 8.157, 20.188], [3.131, 3.998, 13.454], [9.539, 4.713, 21.728], [8.202, 5.252, 14.603], [10.02, 7.791, 17.346], [10.43, 7.194, 14.541], [8.04, 1.271, 15.71], [0.17, 4.835, 20.044], [3.032, 6.58, 22.098], [7.96, 4.528, 20.544], [8.348, 3.217, 14.943], [0.536, 3.039, 22.007], [8.405, 6.405, 22.189], [6.692, 9.984, 20.488], [6.756, 10.492, 18.401], [4.397, 1.263, 12.506], [5.417, 4.941, 20.062], [3.138, 4.807, 17.886], [5.5, 1.323, 20.252], [5.464, 7.753, 17.653], [4.176, 8.262, 21.609], [1.865, 3.035, 20.482], [10.318, 9.075, 14.376], [2.688, 8.289, 20.195], [1.577, 9.985, 20.564], [6.477, 10.308, 13.098], [4.227, 1.076, 21.862], [3.716, 10.068, 15.923], [10.252, 3.069, 14.627], [9.598, 8.055, 21.766], [0.345, 6.465, 22.07], [5.298, 8.483, 19.746], [2.766, 4.827, 20.254], [6.87, 6.662, 18.683], [5.753, 1.766, 22.869], [8.319, 1.245, 17.707], [1.67, 3.292, 18.405], [8.623, 2.985, 22.57], [6.902, 6.354, 20.671], [10.321, 4.475, 18.014], [8.011, 0.895, 21.14], [7.036, 2.68, 18.62], [4.295, 4.963, 21.763], [6.519, 4.577, 17.986], [4.783, 5.904, 17.458], [1.561, 9.931, 18.596], [3.463, 8.362, 17.126], [3.452, 3.04, 21.932], [3.414, 0.788, 17.552], [8.516, 5.159, 17.589], [1.779, 6.335, 18.359], [5.524, 6.792, 22.045], [2.706, 1.171, 20.34], [1.659, 6.489, 20.5], [6.872, 10.236, 15.018], [9.778, 0.088, 17.743], [5.984, 4.318, 22.549], [5.371, 5.363, 14.362], [1.401, 8.303, 17.583], [5.424, 1.038, 15.991], [9.102, 6.652, 16.105], [6.813, 2.832, 21.63], [3.367, 5.125, 11.753], [9.686, 9.385, 12.486], [9.737, 2.696, 17.45], [1.197, 4.596, 14.415], [4.505, 3.433, 15.058], [5.586, 9.059, 16.029], [6.651, 3.744, 16.15], [1.078, 1.199, 17.426], [2.766, 4.389, 16.048], [3.505, 9.713, 13.93]]}, "structure_after_r2SCAN": {"cell_angstrom": [10.5, 10.5, 28.0], "elements": "Si Si O O Si O Si O Si Si O O O O O O Si O O Si O O Si O O O O O Si O O O O Si O O Si Si O O Si O Si Si O O Si Si O O O O O O Si O O O O O O O Si O O Si O Si Si O O Si O O O O O O Hf O Hf O O O Hf O O O O O O O Hf O O Hf O O O Hf O Hf Hf Hf Hf O Hf O Hf Hf O Hf O O O O O Hf O O Hf Hf O O Hf Hf O O O O O O O O O Hf Hf O O O Hf O Hf Hf Dy O O Dy Dy O O Dy O O", "tags": "0101000011100001110111100100111111100110000111000101011000111001111011102221111221112111112212221111212212212112212121122121211112111222112111121111111111", "positions_angstrom": [[4.026, 0.804, 6.1], [7.821, 3.62, 11.852], [7.85, 9.579, 5.254], [7.216, 6.836, 10.257], [6.425, 9.243, 6.012], [7.815, 1.216, 8.468], [9.622, 6.257, 5.929], [5.628, 2.714, 8.747], [4.346, 7.987, 10.503], [1.063, 1.321, 10.974], [1.258, 5.139, 12.099], [0.784, 2.546, 5.409], [5.471, 4.987, 5.46], [0.204, 5.222, 5.229], [9.85, 6.064, 7.548], [5.012, 7.615, 9.053], [6.86, 2.003, 9.532], [1.938, 9.476, 8.956], [6.724, 6.075, 7.521], [6.187, 6.477, 8.988], [10.425, 4.518, 9.72], [3.44, 3.876, 10.114], [0.167, 4.292, 11.283], [9.876, 7.841, 5.582], [8.093, 5.905, 5.42], [4.714, 9.482, 10.916], [2.8, 4.302, 5.348], [1.184, 4.244, 7.422], [6.533, 6.344, 11.66], [6.205, 1.043, 10.652], [1.369, 6.604, 8.883], [2.059, 1.529, 9.693], [6.869, 6.835, 13.159], [4.611, 3.947, 9.051], [5.568, 5.13, 9.576], [3.598, 0.368, 7.633], [8.024, 10.09, 8.377], [1.501, 8.061, 9.65], [4.947, 6.848, 11.548], [4.524, 2.376, 5.944], [1.084, 0.961, 5.712], [5.212, 10.276, 5.628], [9.383, 9.387, 5.824], [6.419, 5.627, 14.254], [9.245, 4.404, 12.046], [1.77, 0.472, 12.135], [1.238, 4.073, 5.81], [2.177, 0.593, 8.422], [4.113, 4.438, 7.601], [2.529, 0.972, 14.678], [6.049, 7.687, 5.613], [2.769, 7.706, 10.645], [2.629, 0.649, 5.231], [6.548, 6.35, 15.711], [5.445, 0.16, 11.751], [6.734, 9.429, 7.614], [9.28, 9.691, 7.429], [1.032, 0.646, 7.3], [7.824, 3.011, 10.348], [0.61, 2.744, 11.546], [0.128, 8.329, 10.472], [10.432, 10.447, 5.131], [4.257, 4.004, 6.043], [7.972, 8.541, 15.118], [7.623, 2.537, 13.026], [9.633, 9.553, 10.91], [8.311, 9.512, 9.896], [0.467, 5.274, 8.442], [2.97, 0.372, 13.21], [6.625, 4.727, 11.841], [10.286, 0.49, 10.478], [6.55, 6.152, 5.927], [4.957, 9.282, 21.606], [7.422, 7.863, 20.264], [2.407, 9.406, 21.72], [1.315, 9.044, 15.517], [4.331, 2.812, 17.462], [-0.461, 0.781, 19.624], [5.002, 0.96, 17.651], [9.93, 9.434, 21.763], [9.258, 0.859, 21.41], [-0.263, 4.79, 15.535], [-0.254, 7.65, 19.754], [3.0, 3.259, 13.159], [9.025, 4.197, 21.277], [7.882, 4.829, 14.308], [9.766, 7.191, 17.02], [10.055, 7.24, 14.241], [7.627, 0.944, 15.518], [-0.318, 4.323, 19.59], [2.518, 6.063, 21.647], [7.446, 4.011, 20.093], [8.291, 2.834, 14.889], [0.022, 2.522, 21.556], [7.891, 5.889, 21.738], [6.178, 9.467, 20.037], [6.598, 10.009, 18.008], [4.309, 1.066, 12.548], [4.865, 4.444, 19.585], [2.9, 4.256, 17.589], [4.986, 0.807, 19.801], [5.118, 7.186, 17.239], [3.661, 7.746, 21.158], [1.351, 2.518, 20.031], [9.835, 9.12, 14.493], [2.174, 7.772, 19.744], [1.063, 9.469, 20.113], [6.408, 10.044, 12.874], [3.713, 0.559, 21.411], [3.368, 9.465, 15.621], [10.181, 2.127, 14.586], [9.084, 7.538, 21.315], [-0.169, 5.949, 21.619], [4.842, 7.942, 19.314], [2.252, 4.311, 19.803], [6.532, 6.119, 18.285], [5.239, 1.25, 22.418], [8.301, 0.707, 17.436], [1.328, 2.773, 17.975], [8.109, 2.469, 22.119], [6.387, 5.838, 20.22], [10.118, 4.2, 17.463], [7.497, 0.379, 20.689], [6.794, 2.128, 18.128], [3.781, 4.446, 21.312], [6.277, 4.075, 17.563], [4.466, 5.327, 16.996], [0.971, 9.56, 18.142], [3.138, 7.735, 16.83], [2.938, 2.523, 21.481], [3.176, 0.186, 17.252], [8.234, 4.648, 17.121], [1.322, 5.699, 17.891], [5.01, 6.275, 21.594], [2.191, 0.654, 19.889], [1.145, 5.973, 20.049], [6.526, 9.88, 14.803], [9.671, -0.26, 16.396], [5.47, 3.802, 22.098], [4.993, 4.99, 13.928], [1.105, 7.844, 17.258], [5.04, 0.627, 15.577], [8.771, 6.383, 15.548], [6.299, 2.316, 21.179], [3.499, 4.936, 11.986], [9.495, 9.538, 12.53], [9.414, 2.334, 17.162], [1.052, 3.673, 14.041], [4.308, 2.854, 14.805], [5.244, 8.609, 15.777], [6.333, 3.33, 15.715], [0.992, 0.924, 16.594], [2.452, 3.762, 15.759], [3.426, 9.371, 13.598]]}, "notes_on_the_results": {"known_limit": "Where our DFT code holds a lanthanide's 4f shell in the core, it uses pslibrary's PAW files with an added f projector. That projector was set by agreement with VASP, so a repeat in VASP isn't wholly independent. "}, "run_times": ["melt and quench of 2 cells with the learned potential PET-MAD, 64 runs (154 atoms): 2,453 to 8,651 s each on 4 vCPUs (AMD EPYC, Intel Xeon).", "r²SCAN relaxation in our DFT code, 128 runs (154 atoms): 119 to 1,497 s each on 16 vCPUs (AMD EPYC, Intel Xeon).", "HSE06 single point in our DFT code, 4 runs (154 atoms): 420 to 805 s each on 16 vCPUs (AMD EPYC, Intel Xeon)."]}